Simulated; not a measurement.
{"material": "amorphous Ta₀.₆Dy₀.₄O₂.₁ on GaN", "family": "amorphous insulators on GaN and silicon carbide", "design": {"channel": "GaN", "host": "Ta", "guest": "Dy", "share": 0.4, "nitrogen": 0}, "what": "one cell of amorphous Ta₀.₆Dy₀.₄O₂.₁", "formula": "Dy12Ta18O63", "method": "Quenched from the melt with the learned potential PET-MAD, which also gave the vibrations, and relaxed with its cell in r²SCAN (our DFT code). The gap with vibrations is from one snapshot, so its difference from the gap at rest is noisy. A gap is at Γ. It passes over one filled level for every 20 anions, and up to as many empty ones that are spread over fewer than ten atoms. The optical permittivity is from r²SCAN in VASP.", "check_against_measurements": {"summary": "Barriers for holes were compared with 18 photoemission values from three groups, mostly of simple oxides on GaN. A change of insulator within one group's values was 0.63 eV off, against 1.03 eV for predicting no change, but among the metal oxides alone it was hardly better than predicting no change. Barriers for electrons failed the same check (1.6 eV off, no better than no change), and oxynitrides, the interface's own dipole and the other properties are unchecked.", "properties": {"barrier for holes": {"bar": "missed, with an error in a change of 0.63 eV, where 0.5 was allowed and predicting no change gives 1.03", "least_change_taken_as_resolved": "0.65 eV"}}, "failed": {"barrier for electrons": "an error in a change of 1.63 eV, against a bar of 0.50 and 1.60 for predicting no change"}}, "known_limit": "Against 12 measured cases on GaN and SiC, ten of this method's conduction edges were within about 0.8 eV, as often high as low. MgO's was about 3 eV too low, and that of an oxide of Al and Ti 1.5 eV too high. So a change in the barrier for electrons between insulators was no better than predicting none. Where our DFT code holds a lanthanide's 4f shell in the core, it uses pslibrary's PAW files with an added f projector. That projector was set by agreement with VASP, so a repeat in VASP isn't wholly independent.", "caveats": ["The learned potential treated Dy as Y. DFT has Dy with its 4f shell in the core, so the edges leave out any 4f levels.", "By our own rule, a cell is partly crystallised if its cations' strongest Bragg peak is over half a perfect crystal's. Glassy ones have 0.15 to 0.4 of it, and some lie between.", "The hybrid's gaps of these glasses can miss those of real films by about 2 eV either way. Silica's is 9.9 eV against a measured 8.9 (Afanas'ev and Stesmans, 2000), and MgO's barriers on GaN are 2.3 eV for holes and 0.1 for electrons, against a measured 1.2 and 2.8 (Supardan and colleagues, 2019)."], "quench_ps": 14.1, "partly_crystallised": false, "density_g_cm3": 7.226, "optical_permittivity_zz": 3.577, "gap_ev": {"r2scan": 4.447, "hse06": 5.538, "dielectric_dependent_pbe0": 6.589, "dielectric_dependent_pbe0_with_vibrations": 6.153}, "cations": {"Dy": {"anions_around": 6.25, "median_bond_angstrom": 2.278}, "Ta": {"anions_around": 5.389, "median_bond_angstrom": 1.961}}, "largest_force_left_ev_angstrom": 0.051, "structure_from_learned_potential": {"lattice_angstrom": [[11.32, 0.0, 0.0], [0.0, 11.32, 0.0], [0.0, 0.0, 11.32]], "sites_fractional": [["O", 0.9377, 0.8478, 0.383], ["O", 0.7332, 0.8782, 0.6336], ["O", 0.806, 0.101, 0.285], ["Ta", 0.1778, 0.1647, 0.0108], ["O", 0.16, 0.4583, 0.4676], ["Dy", 0.9927, 0.6799, 0.4583], ["Ta", 0.7119, 0.5229, 0.5891], ["Ta", 0.88, 0.9396, 0.2669], ["O", 0.1957, 0.9193, 0.6398], ["O", 0.6247, 0.4518, 0.9174], ["O", 0.3798, 0.4162, 0.4689], ["O", 0.0863, 0.7679, 0.0635], ["O", 0.0562, 0.2416, 0.0846], ["Dy", 0.4873, 0.5491, 0.8343], ["Ta", 0.5667, 0.282, 0.9025], ["O", 0.5156, 0.7337, 0.8823], ["O", 0.7844, 0.8179, 0.8472], ["O", 0.4231, 0.4189, 0.2299], ["O", 0.2162, 0.7498, 0.8334], ["Ta", 0.9363, 0.2152, 0.3138], ["Ta", 0.8708, 0.9023, 0.7206], ["O", 0.33, 0.5306, 0.6968], ["O", 0.3452, 0.6702, 0.4549], ["O", 0.072, 0.404, 0.7273], ["O", 0.2881, 0.3129, 0.0492], ["O", 0.818, 0.4206, 0.6954], ["O", 0.8585, 0.8503, 0.1294], ["Ta", 0.5539, 0.4122, 0.38], ["O", 0.5092, 0.9437, 0.4543], ["O", 0.6719, 0.2227, 0.7943], ["Dy", 0.7254, 0.4537, 0.0879], ["O", 0.4363, 0.0859, 0.6456], ["O", 0.9223, 0.5554, 0.1057], ["O", 0.8836, 0.0615, 0.7052], ["O", 0.09, 0.4573, 0.9465], ["Ta", 0.2384, 0.3026, 0.442], ["O", 0.969, 0.8079, 0.6177], ["O", 0.5813, 0.5703, 0.4846], ["O", 0.5463, 0.7336, 0.2424], ["O", 0.6537, 0.4749, 0.2732], ["Ta", 0.0095, 0.4181, 0.0888], ["O", 0.0839, 0.6683, 0.2948], ["O", 0.6502, 0.6182, 0.7152], ["O", 0.5647, 0.2552, 0.3361], ["Ta", 0.1814, 0.8751, 0.9515], ["Dy", 0.2415, 0.4005, 0.8346], ["Ta", 0.307, 0.4734, 0.1237], ["O", 0.6652, 0.0937, 0.5429], ["O", 0.887, 0.2452, 0.4613], ["O", 0.2238, 0.2256, 0.5799], ["Dy", 0.4481, 0.2225, 0.1611], ["Ta", 0.9434, 0.4511, 0.8134], ["O", 0.7239, 0.6578, 0.0665], ["Dy", 0.6155, 0.0643, 0.3421], ["Ta", 0.6207, 0.7946, 0.7768], ["Dy", 0.2664, 0.086, 0.7141], ["O", 0.1455, 0.6605, 0.5904], ["O", 0.7149, 0.8913, 0.2986], ["Ta", 0.6711, 0.7889, 0.1553], ["O", 0.1052, 0.2374, 0.3528], ["Dy", 0.2095, 0.0571, 0.2941], ["Ta", 0.2817, 0.551, 0.5402], ["O", 0.195, 0.2094, 0.8502], ["Ta", 0.5578, 0.9859, 0.6126], ["Dy", 0.4521, 0.9712, 0.0143], ["Dy", 0.9054, 0.7168, 0.9879], ["Ta", 0.1249, 0.7899, 0.6998], ["O", 0.4372, 0.3525, 0.8197], ["O", 0.5245, 0.8045, 0.6318], ["O", 0.6194, 0.8857, 0.0413], ["O", 0.8803, 0.3803, 0.9575], ["Dy", 0.5137, 0.7503, 0.4323], ["O", 0.8953, 0.3428, 0.2143], ["O", 0.2258, 0.8706, 0.3037], ["Ta", 0.1908, 0.7472, 0.2026], ["O", 0.3438, 0.5256, 0.9702], ["O", 0.0226, 0.8611, 0.8296], ["O", 0.8307, 0.592, 0.5071], ["O", 0.2928, 0.9795, 0.8789], ["Dy", 0.7772, 0.2218, 0.6316], ["O", 0.307, 0.6315, 0.189], ["O", 0.2816, 0.0948, 0.1236], ["O", 0.9398, 0.612, 0.8238], ["O", 0.6114, 0.294, 0.0719], ["O", 0.4703, 0.1545, 0.9622], ["O", 0.1485, 0.4522, 0.1796], ["O", 0.5031, 0.0444, 0.1929], ["O", 0.0955, 0.0161, 0.9982], ["O", 0.294, 0.8482, 0.0699], ["O", 0.6597, 0.3707, 0.5238], ["O", 0.5772, 0.9555, 0.7903], ["O", 0.3305, 0.2008, 0.3478], ["O", 0.014, 0.0521, 0.2653]]}, "structure_after_r2scan": {"lattice_angstrom": [[11.482, -0.113, -0.052], [-0.113, 11.55, 0.022], [-0.052, 0.022, 10.77]], "sites_fractional": [["O", 0.9404, 0.8392, 0.3543], ["O", 0.727, 0.883, 0.6328], ["O", 0.8187, 0.1056, 0.2637], ["Ta", 0.1686, 0.1696, 0.03], ["O", 0.1599, 0.4531, 0.4576], ["Dy", 0.9792, 0.685, 0.4525], ["Ta", 0.7117, 0.5216, 0.5977], ["Ta", 0.8883, 0.9466, 0.2452], ["O", 0.183, 0.9351, 0.6325], ["O", 0.6075, 0.4502, 0.9109], ["O", 0.3781, 0.4245, 0.4639], ["O", 0.0948, 0.7734, 0.0803], ["O", 0.0467, 0.2393, 0.1104], ["Dy", 0.474, 0.5445, 0.8161], ["Ta", 0.5528, 0.2818, 0.896], ["O", 0.5044, 0.719, 0.8833], ["O", 0.7846, 0.8132, 0.85], ["O", 0.4248, 0.4171, 0.2249], ["O", 0.2107, 0.7611, 0.8312], ["Ta", 0.9495, 0.2132, 0.3124], ["Ta", 0.8645, 0.9049, 0.7218], ["O", 0.3154, 0.5326, 0.6852], ["O", 0.3467, 0.6717, 0.4366], ["O", 0.0646, 0.4094, 0.7081], ["O", 0.2818, 0.3068, 0.0552], ["O", 0.8156, 0.4195, 0.7032], ["O", 0.8614, 0.8669, 0.0981], ["Ta", 0.5495, 0.4085, 0.3842], ["O", 0.53, 0.9329, 0.4413], ["O", 0.6616, 0.2192, 0.7956], ["Dy", 0.7132, 0.4531, 0.0811], ["O", 0.4283, 0.0664, 0.6279], ["O", 0.9495, 0.5708, 0.1164], ["O", 0.8747, 0.062, 0.7154], ["O", 0.0849, 0.4331, 0.9416], ["Ta", 0.2474, 0.3065, 0.4571], ["O", 0.9619, 0.8168, 0.6102], ["O", 0.5773, 0.563, 0.4919], ["O", 0.566, 0.7286, 0.2393], ["O", 0.6495, 0.4718, 0.2734], ["Ta", 0.0041, 0.4244, 0.1017], ["O", 0.1098, 0.6593, 0.3161], ["O", 0.6548, 0.6229, 0.7221], ["O", 0.562, 0.253, 0.3395], ["Ta", 0.1843, 0.8805, 0.9603], ["Dy", 0.2334, 0.3826, 0.8136], ["Ta", 0.306, 0.4714, 0.1196], ["O", 0.6626, 0.0949, 0.5459], ["O", 0.889, 0.2297, 0.4644], ["O", 0.243, 0.257, 0.6179], ["Dy", 0.4398, 0.2201, 0.1665], ["Ta", 0.9511, 0.4562, 0.813], ["O", 0.7426, 0.6577, 0.0657], ["Dy", 0.6312, 0.0697, 0.3345], ["Ta", 0.6158, 0.7931, 0.7927], ["Dy", 0.2699, 0.0881, 0.7186], ["O", 0.1395, 0.673, 0.5817], ["O", 0.7259, 0.9015, 0.2807], ["Ta", 0.6815, 0.7899, 0.1433], ["O", 0.1115, 0.229, 0.3779], ["Dy", 0.2122, 0.0519, 0.323], ["Ta", 0.2638, 0.564, 0.526], ["O", 0.1823, 0.1999, 0.8581], ["Ta", 0.5583, 0.9798, 0.6095], ["Dy", 0.4571, 0.9721, 0.0063], ["Dy", 0.9201, 0.7184, 0.9848], ["Ta", 0.1175, 0.8023, 0.6945], ["O", 0.4284, 0.3475, 0.8001], ["O", 0.525, 0.8, 0.636], ["O", 0.6157, 0.8696, 0.0173], ["O", 0.8719, 0.3973, 0.9691], ["Dy", 0.5189, 0.7411, 0.4344], ["O", 0.9026, 0.3537, 0.2321], ["O", 0.2372, 0.8698, 0.3201], ["Ta", 0.2064, 0.7455, 0.2163], ["O", 0.3341, 0.5115, 0.9537], ["O", 0.0184, 0.8603, 0.8343], ["O", 0.8234, 0.5914, 0.5043], ["O", 0.2957, 0.9776, 0.8786], ["Dy", 0.7754, 0.223, 0.6353], ["O", 0.3132, 0.6294, 0.1767], ["O", 0.2743, 0.0971, 0.1429], ["O", 0.9547, 0.6144, 0.8143], ["O", 0.6021, 0.2933, 0.0712], ["O", 0.4549, 0.1562, 0.9556], ["O", 0.1527, 0.45, 0.1829], ["O", 0.5118, 0.0479, 0.1842], ["O", 0.0992, 0.0154, 0.0068], ["O", 0.3021, 0.8533, 0.0776], ["O", 0.657, 0.3697, 0.5319], ["O", 0.5675, 0.9513, 0.7978], ["O", 0.3337, 0.198, 0.3681], ["O", 0.0238, 0.0511, 0.2737]]}, "run_times": ["r²SCAN and HSE06 on the channel's crystal in our DFT code (4 atoms): 11 s on 16 vCPUs (Intel Xeon).", "melt, quench and vibrations of the glass with PET-MAD, 6 runs (93 atoms): 1,343 to 2,155 s each on 4 vCPUs (AMD EPYC).", "r²SCAN relaxation of the glass in our DFT code, 6 runs (93 atoms): 147 to 464 s each on 16 vCPUs (AMD EPYC, Intel Xeon).", "levels of the glass in our DFT code, once with HSE06 and twice with dielectric-dependent PBE0, 6 runs (93 atoms): 203 to 456 s each on 16 vCPUs (AMD EPYC, Intel Xeon).", "melt and quench of the insulator on the channel with PET-MAD, 10 runs (276 atoms): 1,276 to 2,530 s each on 16 vCPUs (AMD EPYC).", "r²SCAN relaxation of the stack in our DFT code, 10 runs (366 atoms): 331 to 1,063 s each on 16 vCPUs (AMD EPYC, Intel Xeon)."]}